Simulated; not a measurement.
{"formula": "Ca3Cu2O5", "space_group": "Immm", "property": "core-level shift in X-ray photoemission", "of": {"line": "O 1s", "reference": "IrO₂, in space group 136"}, "method": {"name": "r²SCAN without spin–orbit coupling, with a core electron taken out of one atom in a supercell of 120 atoms, and the valence electrons relaxed (ΔSCF). Our own script subtracts the reference crystal's result", "program": "VASP 6.6.1, with our DFT code and pydefect 0.10.1 for a charged supercell's images", "known_error": "Our only tests on magnets were ten lines of Fe, Co, Ni, NiO, Co₃Sn₂S₂, CuBi₂O₄ and VN (to which r²SCAN gives moments), of which divalent Cu's lay 1.5 eV below the measured one, and the others from 0.7 below to 0.4 above, while in ionic oxides without moments most lines were about 1 eV too high."}, "notes": ["The spins were started in the crystal's antiferromagnetic order. The reference, IrO₂, is calculated with no moments allowed, so any shift includes what the moments themselves do.", "The hole leaves the supercell charged. The screening part includes a correction of +0.28 eV for its periodic images, with the electrons' permittivity of 4.0 to 10.0 that our DFT code gives in PBEsol+U.", "Counted from the valence band's top, as the known error's measurements of such crystals are too, a shift tells as much of that top as of the atom's charge. Counted from the Fermi level, as most spectra are, the line would lie higher by up to that top's real distance from the conduction band. The top is r²SCAN's, whose error differs between kinds of state, so a small shift between two crystals with unlike tops may be the functional's.", "The sites of O are numbered as the structure lists them, and a value without a site is the mean over its atoms.", "A positive shift is a higher binding energy than the reference's. The initial-state part is from the level's depth in the ground state, and the screening part is positive where the hole is screened less well than in the reference. Satellites, vibrations and surfaces are left out.", "The level's depth is from the crystal's own cell, and the screening part from two runs of the supercell with the same settings, with the hole and without. There the hole's atom is a species of its own, and the others may have softer PAW files.", "The reference was calculated at its measured structure.", "The remaining notes are on the crystal's structure and ground state.", "r²SCAN can choose the wrong magnetic order, or give one to a crystal that really has none."], "caution": "The crystal's structure or ground state is in some doubt; see the notes after the results.", "structure": {"cell": {"a": 3.215, "b": 3.801, "c": 19.801}, "sites": [["Ca", "2a", 0, 0, 0], ["Ca", "4i", 0, 0, 0.188], ["Cu", "4i", 0, 0, 0.4024], ["O", "2c", 0.5, 0.5, 0], ["O", "4i", 0, 0, 0.3046], ["O", "4j", 0.5, 0, 0.0961]], "relaxed_in": "r²SCAN", "starting_structure": "a calculated one, made by putting other elements into a structure from the Materials Project or the Crystallography Open Database and relaxing it with the learned potential PET-OMat"}, "values": {"binding_energy_from_the_valence_band_top_eV": 528.58, "binding_energy_shift_eV": -1.42, "initial_state_part_eV": -2.44, "screening_part_eV": 1.02, "binding_energy_from_the_valence_band_top_by_site_eV": {"O1": 528.63, "O2": 528.36, "O3": 528.78}, "binding_energy_shift_by_site_eV": {"O1": -1.37, "O2": -1.64, "O3": -1.22}, "initial_state_part_by_site_eV": {"O1": -2.37, "O2": -2.67, "O3": -2.25}, "screening_part_by_site_eV": {"O1": 1.0, "O2": 1.03, "O3": 1.03}, "counted_from": "the valence band's top", "reference_counted_from": "the Fermi level"}, "ground_state": {"method": "r²SCAN", "program": "our DFT code", "energy_above_hull_meV_per_atom": 4, "magnetic_order": "antiferromagnetic"}, "notes_on_the_results": {"notes": ["The remaining notes are on the crystal's structure and ground state.", "Without a U, the gap in r²SCAN of a compound with moments on an open d shell can be several times too narrow."]}, "run_times": {"this_property": ["Our DFT code, PBEsol+U DFPT permittivity and Born charges with their ground state (20 atoms, 162 k-points, further k-points of its own for the field's response, spin-polarised): 4.2 min on 16 vCPUs (AMD EPYC).", "pydefect, image-charge correction: 2 s on 4 vCPUs (Intel Xeon).", "Its runs, timed or not, include those on its reference."]}}